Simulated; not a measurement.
{"formula": "PrScO3", "space_group": "Pnma", "property": "an insulator's quasiparticle gap, as photoemission measures it", "method": {"name": "G₀W₀, starting from the crystal as relaxed in r²SCAN", "program": "dft", "settings": {"start": "PBE"}, "as_run": ["G₀W₀ from PBE, by the DFT code, on the structure that r²SCAN relaxed in the DFT code, with the screening's full dependence on frequency and without spin–orbit coupling or phonons."], "by_quantity": ["band gap, least direct gap: G₀W₀ from PBE"], "in_general": "One step of many-body perturbation theory corrects a starting functional's band edges for screened exchange and correlation. Excitons, phonons and spin–orbit coupling, which usually lower absorption edges, are left out. Started from r²SCAN it averaged 0.1 eV above 24 simple solids' measured gaps, and started from HSE06 0.3, scattering by 0.2. From r²SCAN, shallow filled d levels left gaps too narrow, by 1.4 eV in CuCl and 0.5 in ZnO, probably partly because our basis is incomplete. The DFT code calculates the quasiparticle levels. Our own scripts extrapolate them in plane waves and k-points, interpolate the corrections onto the crystal's denser bands, and for heavy atoms may estimate spin–orbit coupling from its effect in r²SCAN.", "caveats": ["One step of GW depends on its start. From PBE it usually leaves gaps too narrow, most with shallow filled d levels, or where it more than doubles PBE's gap.", "Our PAW files hold the 4f electrons of Pr in the core, as those of a trivalent ion, so its 4f moments and levels are left out unless a method treats that shell by name."]}, "notes": ["G₀W₀ from PBE, by the DFT code, on the structure that r²SCAN relaxed in the DFT code, with the screening's full dependence on frequency and without spin–orbit coupling or phonons.", "The 4f electrons of Pr are held in the core, so this is the gap between the other bands, and any 4f level inside it is missed. There is no harder PAW file with that core, so every run has the usual one for Pr."], "caution": "Some of these results are doubtful; see the notes after them.", "structure": {"cell": {"a": 5.812, "b": 8.054, "c": 5.618}, "sites": [["Pr", "4c", 0.0536, 0.25, 0.4855], ["Sc", "4a", 0, 0, 0], ["O", "4c", 0.4638, 0.25, 0.603], ["O", "8d", 0.2023, 0.5548, 0.7017]], "relaxed_in": "r²SCAN", "starting_structure": "a measured one from the Crystallography Open Database"}, "values": {"band_gap_by_G₀W₀_from_PBE_in_eV": 6.65, "least_direct_gap_by_G₀W₀_from_PBE_in_eV": 6.65, "excess_of_the_least_direct_gap_over_the_band_gap_by_G₀W₀_from_PBE_in_eV": 0}, "notes_on_the_results": {"notes": ["Band gap by G₀W₀: 6.65 eV, direct, at Γ. Other k-points, in another valley or along a flat band, lie so near an edge in energy that whether the gap is direct is too close to tell. Taken at face value, the valence band is 0.02 eV lower at a point near k = (0.13, 0, 0.2) than at Γ, and the conduction band is 0.03 eV higher at a point near k = (0.13, 0, 0.2) than at Γ. Here k is in the reciprocal axes of the conventional cell.", "In PBE, G₀W₀'s two edge states lie 4.35 eV apart. With bare exact exchange in place of PBE's exchange and correlation they would lie 16.5 eV apart, so screening takes back 9.8 eV. The quasiparticles' weights Z are 0.75 at the top and 0.79 at the bottom.", "Convergence: 27 k-points, with the screening and the empty bands cut off at 100 eV, give an unconverged 6.38 eV. Extrapolating the mesh, from 8 and 27 points, changes that by 0.00 eV. Extrapolating the basis, by runs with harder PAW files and cutoffs of up to 260 eV on a coarser mesh, and by a remainder that is fitted to higher cutoffs in small cells, changes it by +0.27 eV. The numerical error is about ±0.07 eV, mostly from the basis."], "on_the_method": {"caveats": ["The numerical error is about ±0.07 eV, mostly from the basis."], "uncertainty_of_the_calculation": {"band gap": "0.07 eV"}}}, "run_times": {"this_calculation": ["G₀W₀@PBE quasiparticle energies with their ground state, 4 runs (20 atoms): from 97 s (2 k-points, 677 bands, 100 eV screening cutoff) to 16 min (2 k-points, 1,346 bands, 165 eV screening cutoff) on 4 vCPUs (Intel Xeon), summing to 31 min.", "G₀W₀@PBE quasiparticle energies with their ground state, 2 runs (20 atoms): 6.7 min (3×3×3 k-mesh, 677 bands, 100 eV screening cutoff) and 11 min (2 k-points, 2,583 bands, 260 eV screening cutoff) on 16 vCPUs.", "r²SCAN single point with band energies (20 atoms, 36 k-points, bands at 8 k-points): 13 s on 4 vCPUs (Intel Xeon).", "Together these used 6.6 vCPU-hours."]}}